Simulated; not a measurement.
{"fragment": "CHC(CH)OH", "formula": "C3H3O", "face": "Ni(111)", "about": "Part of a network of reactions for the thermal atomic layer deposition of Ni on itself. The slab was cut from the crystal at rev-vdW-DF2's lattice (a = 3.497 Å), and is 6.1 Å thick, with its lowest 50% of atoms held. It's a magnet in rev-vdW-DF2, with up to 0.7 μB on an atom, and the learned potentials that proposed its structures take no spin. In rev-vdW-DF2's tests of this slab with Cl, CO and an adatom, a finer k-mesh than the energies' moved an energy of adsorption by up to 0.01 eV (0.8%), a wider cell (where the site was the same) by 0.007 eV (0.4%), and more held layers by 0.01 eV (0.6%), where the percentages are of those energies' mean size. r²SCAN+rVV10 makes the clean slab a stronger magnet than rev-vdW-DF2 does (0.81 μB an atom against 0.65), and can stand apart on it: counted from CH₄ and H₂, it puts a C atom 0.48 eV higher, against at most 0.13 on the pure metals without spin.", "method": "Plane-wave PAW DFT. rev-vdW-DF2 made the structures and vibrations, from starts that learned potentials proposed, and r²SCAN+rVV10, optB88-vdW and RPBE are single points on those structures. optB88-vdW is close kin to rev-vdW-DF2, so their agreement shows little, and RPBE has no dispersion, so it binds large fragments too weakly. A star marks what is adsorbed. Each fragment is alone in its cell on a clean face, where a film that grows is crowded and rough. Energies are electronic, with no zero-point energy unless they say so. The slab is Ni64, with its lowest 32 atoms held, in a cell of 0.85 nm² by 22.5 Å, with a dipole correction. Its k-mesh is 2×2 shifted for structures and 3×3 shifted for energies, which are extrapolated from a Gaussian smearing of 0.2 eV. Each energy had a search for lower electronic states. rev-vdW-DF2's also tested for a magnet, and the other methods have spin only where it found one. Free molecules and solids were relaxed in rev-vdW-DF2 too, in cells and meshes of their own, and each method has one cutoff for them and the slab. Atoms count as bonded within 1.22 times the sum of their covalent radii plus 0.1 Å, and hollows of different stacking aren't told apart. Wavenumbers are with the slab held still, so by the reduced mass the stretch of a bond to one of its atoms is too low, by up to about half where that atom is much the lighter.", "search": "The learned potential PET-MAD relaxed 112 starts, which were made by docking it at random sites. It then tried 64 changes to the lowest. Another learned potential relaxed 144 more starts. DFT relaxed 3 of the proposed structures.", "known_errors": ["Against 9 binding energies of H, O and small molecules on Ru, Rh and Ir, derived from measurements, the mean absolute error was 0.33 eV (29% of the mean size) in rev-vdW-DF2, 0.49 (43%) in r²SCAN+rVV10, 0.33 (29%) in optB88-vdW and 0.29 (25%) in RPBE. In rev-vdW-DF2, all of them were too strong. RPBE's error is mostly that of NH₃ and two alkanes, which it binds too weakly or not at all. In rev-vdW-DF2, 7 differences between them of over 0.2 eV (0.61 on average) were 25% off, and 100% had the right sign. So rev-vdW-DF2 missed our pass mark (0.2 eV and 25%, with differences under 50% off and 85% right in sign). Trends between faces are barely tested. No measured case had a halogen, a precursor or a large ligand, or was on Mo or a compound.", "A random 75 early fragments were searched again, about three times as hard and from another seed. In rev-vdW-DF2 that found a state over 0.1 eV lower (3% of a mean formation energy) in 6 of them, by at most 0.8 eV. The larger ones among them had had about 50 to 65 starts on PET-MAD, where later ones have 112."], "formation_energy_eV": {"reaction": "3 CH4(g) + H2O(g) → CHC(CH)OH* + 5.5 H2(g)", "rev-vdW-DF2": 3.39, "r²SCAN+rVV10": 3.8, "optB88-vdW": 3.46, "RPBE": 4.85, "range": "1.46 eV, 38% of their mean size (0.41 eV without RPBE)", "signs": "agree"}, "in_rev-vdW-DF2": {"bonded": "C to 3 Ni (×2); C to 1 Ni", "bonds_to_the_slab_Å": {"C1–Ni(s)": [1.89, 2.06, 2.1], "C3–Ni(s)": [2.13], "C4–Ni(s)": [1.9, 2.05, 2.11]}, "own_bonds_Å": {"C1–H2": 1.11, "C1–C3": 1.43, "C3–C4": 1.43, "C4–H5": 1.11, "C3–O6": 1.36, "O6–H7": 0.98}, "bader_charge_e": -0.64, "bader_charges_e": {"C1": -0.36, "H2": 0.06, "C3": 0.49, "C4": -0.37, "H5": 0.03, "O6": -1.06, "H7": 0.56}, "work_function_eV": {"clean": 5.33, "with_it": 4.66}, "d_band_centre_of_the_bonded_atoms_when_clean_eV": -1.46, "moment_of_the_cell_μB": {"clean": 41.45, "with_it": 39.59}, "largest_move_of_a_slab_atom_Å": 0.14, "wavenumbers_cm-1": "79 131 241 284 289 320 428 513 587 612 678 706 899 1058 1067 1133 1304 1372 2822 2862 3622", "poses_and_their_eV_above_it_on_the_structures_mesh": [["C to 3 Ni (×2); C to 1 Ni", 0.0], ["C to 3 Ni (×2); C to 1 Ni", 0.1]], "structure_Å": "C1 0.00 0.00 1.45; H2 -0.87 0.21 2.11; C3 1.25 0.27 2.09; C4 2.51 0.00 1.45; H5 3.39 0.19 2.11; O6 1.19 0.86 3.31; H7 2.09 1.09 3.61; Ni(s) -1.23 0.89 0.06; Ni(s) -0.02 -1.29 0.06; Ni(s) 1.24 0.99 0.08; Ni(s) 3.72 0.89 0.06; Ni(s) 2.51 -1.29 0.06"}, "run_times": ["a search for a fragment's poses with the learned potential PET-MAD (71 atoms): 366 s on 16 vCPUs (AMD EPYC).", "relaxations with a learned potential, and not DFT (71 atoms): 29 s on one shared H100.", "rev-vdW-DF2 relaxation of a slab, 4 runs (64 to 71 atoms): 78 to 561 s each on 16 vCPUs (AMD EPYC, Intel Xeon).", "rev-vdW-DF2 single point on a slab, with a search for lower electronic states, 3 runs (64 to 71 atoms): 145 to 570 s each on 16 vCPUs (AMD EPYC, Intel Xeon).", "r²SCAN+rVV10 single point on a slab, with a search for lower electronic states, 2 runs (64 to 71 atoms): 550 to 612 s each on 16 vCPUs (Intel Xeon).", "optB88-vdW single point on a slab, with a search for lower electronic states, 2 runs (64 to 71 atoms): 158 to 294 s each on 16 vCPUs (AMD EPYC, Intel Xeon).", "RPBE single point on a slab, with a search for lower electronic states, 2 runs (64 to 71 atoms): 129 to 316 s each on 16 vCPUs (AMD EPYC, Intel Xeon).", "rev-vdW-DF2 force constants of an adsorbate by finite differences in the DFT code, 2 runs (71 atoms): 351 to 559 s each on 16 vCPUs (AMD EPYC)."]}